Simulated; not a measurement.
{"formula": "Sr2Hf7O16", "space_group": "R-3", "property": "Raman spectrum", "method": {"name": "harmonic modes at Γ, from force constants, Born charges and Raman tensors by perturbation theory in r²SCAN, with Placzek's formula for a powder's areas at 532 nm and 300 K, off resonance", "program": "The DFT code, with our own scripts for the modes, their symmetries and their areas", "known_error": "In our tests on 40 insulators, half of 110 measured Raman lines were met within 1.4%, and nine in ten within 7%; the line of largest area was the one that is measured strongest in 8 of 10 crystals (whose spectra we took from memory), and no efficiency was set against a measured one."}, "notes": ["Strongest means of largest area. Widths aren't calculated, and a narrow line may stand taller.", "Only a few kinds of bond are examined in naming a mode's motion, so it may also stretch others.", "The values leave out spin–orbit coupling.", "The remaining notes are on the crystal's structure and ground state.", "The gap in r²SCAN is typically 20 to 30% too narrow, by our tests."], "caution": "Some of these results are doubtful; see the notes after them.", "structure": {"cell": {"a": 6.376, "c": 26.664}, "sites": [["Sr", "6c", 0, 0, 0.3337], ["Hf", "3a", 0, 0, 0], ["Hf", "18f", 0.0022, 0.3703, 0.8848], ["O", "6c", 0, 0, 0.2362], ["O", "6c", 0, 0, 0.4296], ["O", "18f", 0.0053, 0.2785, 0.9574], ["O", "18f", 0.0129, 0.2864, 0.1367]], "relaxed_in": "r²SCAN", "starting_structure": "a calculated one from the Materials Project"}, "values": {"lines_allowed_by_symmetry": 24, "strongest_line_cm-1": 304, "strongest_line_percent_of_area": 17, "strongest_line_efficiency_1e-9_per_cm_per_sr": 58, "total_efficiency_1e-9_per_cm_per_sr": 330, "lines": [{"frequency_cm-1": 97, "symmetry": "Eg", "area_percent_of_strongest": 17, "kinetic_energy_and_motion": "Hf 96%"}, {"frequency_cm-1": 126, "symmetry": "Ag", "area_percent_of_strongest": 16, "kinetic_energy_and_motion": "Hf 68%, Sr 25%"}, {"frequency_cm-1": 128, "symmetry": "Eg", "area_percent_of_strongest": 24, "kinetic_energy_and_motion": "Hf 79%, Sr 17%"}, {"frequency_cm-1": 140, "symmetry": "Ag", "area_percent_of_strongest": 4, "kinetic_energy_and_motion": "Sr 54%, Hf 44%"}, {"frequency_cm-1": 167, "symmetry": "Eg", "area_percent_of_strongest": 28, "kinetic_energy_and_motion": "Hf 48%, Sr 45%"}, {"frequency_cm-1": 177, "symmetry": "Ag", "area_percent_of_strongest": 4, "kinetic_energy_and_motion": "Hf 78%"}, {"frequency_cm-1": 184, "symmetry": "Eg", "area_percent_of_strongest": 24, "kinetic_energy_and_motion": "Hf 53%, Sr 37%"}, {"frequency_cm-1": 211, "symmetry": "Ag", "area_percent_of_strongest": 5, "kinetic_energy_and_motion": "O 57%, Hf 34%"}, {"frequency_cm-1": 224, "symmetry": "Ag", "area_percent_of_strongest": "<1", "kinetic_energy_and_motion": "Hf 49%, O 47%"}, {"frequency_cm-1": 273, "symmetry": "Eg", "area_percent_of_strongest": 88, "kinetic_energy_and_motion": "O 93%; stretches Hf–O"}, {"frequency_cm-1": 304, "symmetry": "Eg", "area_percent_of_strongest": 100, "kinetic_energy_and_motion": "O 93%"}, {"frequency_cm-1": 313, "symmetry": "Ag", "area_percent_of_strongest": 23, "kinetic_energy_and_motion": "O 93%"}, {"frequency_cm-1": 377, "symmetry": "Eg", "area_percent_of_strongest": 8, "kinetic_energy_and_motion": "O 96%"}, {"frequency_cm-1": 388, "symmetry": "Ag", "area_percent_of_strongest": 38, "kinetic_energy_and_motion": "O 99%"}, {"frequency_cm-1": 389, "symmetry": "Eg", "area_percent_of_strongest": 34, "kinetic_energy_and_motion": "O 96%; stretches Hf–O"}, {"frequency_cm-1": 399, "symmetry": "Ag", "area_percent_of_strongest": 1, "kinetic_energy_and_motion": "O 92%"}, {"frequency_cm-1": 477, "symmetry": "Ag", "area_percent_of_strongest": 19, "kinetic_energy_and_motion": "O 100%; stretches Hf–O"}, {"frequency_cm-1": 485, "symmetry": "Eg", "area_percent_of_strongest": 33, "kinetic_energy_and_motion": "O 98%; stretches Hf–O"}, {"frequency_cm-1": 495, "symmetry": "Ag", "area_percent_of_strongest": 40, "kinetic_energy_and_motion": "O 92%"}, {"frequency_cm-1": 578, "symmetry": "Eg", "area_percent_of_strongest": 10, "kinetic_energy_and_motion": "O 99%; stretches Hf–O"}, {"frequency_cm-1": 597, "symmetry": "Ag", "area_percent_of_strongest": 6, "kinetic_energy_and_motion": "O 100%; stretches Hf–O"}, {"frequency_cm-1": 609, "symmetry": "Eg", "area_percent_of_strongest": 31, "kinetic_energy_and_motion": "O 99%; stretches Hf–O"}, {"frequency_cm-1": 737, "symmetry": "Eg", "area_percent_of_strongest": 16, "kinetic_energy_and_motion": "O 100%; stretches Hf–O"}, {"frequency_cm-1": 788, "symmetry": "Ag", "area_percent_of_strongest": 9, "kinetic_energy_and_motion": "O 98%; stretches Hf–O"}], "optical_modes_by_where_symmetry_allows_them": {"Raman": "12Ag + 12Eg", "infrared": "12Au + 12Eu"}, "mean_electronic_permittivity": 4.23}, "ground_state": {"method": "r²SCAN", "program": "dft", "energy_above_hull_meV_per_atom": 4, "magnetic_order": "none"}, "notes_on_the_results": {"notes": ["The line at 273 cm⁻¹ is 88% as strong as the strongest, so a small error could make them change places.", "For the three strongest lines, the sites with at least 15% of the kinetic energy are: O3 (85%) in the Eg line at 304 cm⁻¹; O4 (66%) and O3 (20%) in the Eg line at 273 cm⁻¹; O3 (43%), O2 (23%) and O1 (18%) in the Ag line at 495 cm⁻¹. An element's sites are numbered in the structure's order.", "A separate calculation of its harmonic spectrum, by frozen waves, found no imaginary mode at its own wavevectors."]}, "run_times": {"this_property": ["r²SCAN DFPT Γ-point phonons, permittivity and Born charges with their ground state (25 atoms, 32 k-points, further k-points of its own for the field's response): 49 s on 16 vCPUs (AMD EPYC).", "r²SCAN DFPT Raman tensors and χ⁽²⁾ with their ground state (25 atoms, 3×3×3 k-mesh, further k-points of its own for the field's response): 1.7 min on 16 vCPUs (AMD EPYC).", "Together these used 41 vCPU-minutes."]}}